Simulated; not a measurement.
{"formula": "RuH", "space_group": "Fm-3m", "property": "orbital make-up of the electronic states", "method": {"name": "r²SCAN, with Löwdin's projections of the states", "program": "our DFT code", "known_error": "In our tests on 61 crystals, our DFT code and VASP agreed within 0.05 eV on a centre and 1 point on a share nine times in ten, but another choice of orbitals often changes a share by 10 to 60% of itself, and typically moves a centre by 0.1 eV, or by 0.3 for an early metal's d and 0.7 for a metal's p."}, "notes": ["Our DFT code projects the states on free atoms' orbitals, made orthogonal by Löwdin's method, and our own script averages over energy, so counts and shares are approximate.", "A shell's centre is the mean energy of the middle 80% of its filled states, over all its element's atoms, and its marks are the means around their 10% and 90% points. Its count includes its share of the bonds, so a formally empty shell has one too.", "Energies are from the Fermi level, and states are counted down to −12 eV. A shell may have gaps between its marks, so its centre is a mean and needn't be a level. Weight in a distant band can pull a mark far out, and the centre too.", "Densities of states are of both spins, and are converged to about 5%, except beside narrow peaks and in dips. Those at the Fermi level are averaged over about 0.1 eV, so beside a steep edge they take in its tail.", "The rest of the states lies in shells that aren't named, such as most elements' outer s, or in no orbital, as between the atoms. Most metals' empty p shells aren't projected on, so their neighbours' counts and shares take in part of that weight."], "structure": {"cell": {"a": 3.969}, "sites": [["Ru", "4a", 0, 0, 0], ["H", "4b", 0.5, 0.5, 0.5]], "relaxed_in": "r²SCAN", "starting_structure": "a calculated one from the Open Quantum Materials Database"}, "values": {"filled_shells": {"Ru 4d": {"electrons_per_atom": 7.3, "centre_eV": -3.19, "lower_mark_eV": -7.0, "upper_mark_eV": -0.7}, "H 1s": {"electrons_per_atom": 1.0, "centre_eV": -8.54, "lower_mark_eV": -9.9, "upper_mark_eV": -5.7}}, "states_at_the_fermi_level_per_eV_per_atom": 0.54, "mean_states_per_eV_per_atom_in_ranges_from_the_fermi_level": {"−1.5 to 0 eV": 0.53, "−0.3 to 0 eV": 0.52, "0 to 0.3 eV": 0.59, "0 to 1.5 eV": 0.64}, "shares_at_the_fermi_level_percent": {"Ru 4d": 96, "H 1s": 1, "the rest": 3}, "states_at_the_fermi_level_per_eV_per_atom_of_its_element": {"Ru 4d": 1.04, "H 1s": 0.014}}, "ground_state": {"method": "r²SCAN", "program": "our DFT code", "energy_above_hull_meV_per_atom": 145, "magnetic_order": "none"}, "notes_on_the_results": {"notes": ["Within 1.5 eV of the Fermi level the density of states, per eV and atom and averaged over about 0.1 eV, is highest (1.01) at +0.65 eV. It stays above half of that from −0.33 to +1.18 eV. Within 1.5 eV of the Fermi level it is lowest (0.22) at the upper end of that range."]}, "run_times": {"this_property": ["Our DFT code, r²SCAN single point with density of states (2 atoms, 15×15×15 k-mesh, 28×28×28 k-mesh for the density of states): 4 s on 4 vCPUs (AMD EPYC)."]}}